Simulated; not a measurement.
{"what": "Modifying a surface, as before an etch: added HBr, on bare bixbyite Y₂O₃(111)", "coverage": "9 HBr molecules in the cell, which is 4.6 per nm², or 9 for each (1×1) cell of the unreconstructed face", "series": "The coverage changes, through 1, 3, 6, 9, 12 and 18 in the cell.", "method": "Plane-wave PAW DFT in our DFT code, with a smooth cutoff centred on 570 eV, a Γ-centred 2×2 mesh, a dipole correction, and Gaussian smearing of 0.02 eV, extrapolated to zero. Slabs and gases were relaxed in r²SCAN+rVV10. RPBE, rev-vdW-DF2 and HSE06 are single points on the r²SCAN+rVV10 structures and lattice, and of those only rev-vdW-DF2 has dispersion. The cell keeps the untreated lattice, so a modified layer can be strained. Energies have no zero-point, thermal or spin–orbit terms, and none is a barrier. Each slab's energy had a search for lower electronic states, spin-polarised ones included (a lighter one in HSE06). Each gas is the lowest of a few shapes, in each functional's own lowest spin, which needn't be the measured ground state.", "starting_surface": "Y₄₈O₇₂, over 194.0 Å². The slab was cut from the bulk crystal, with 3 trilayers, of which the lowest is held. Its back is bare and relaxed.", "search": "Basin hopping with short anneals, on the learned potentials PET-MAD-XS and PET-MAD-S (1.6), which have no spin, tried 14,956 structures, with the added atoms on the surface, in its bonds and beneath it. From the lowest, 200 more were tried on another learned potential. The lowest structures at a neighbouring coverage (after a further search) and with other added elements were also tried here, first on a learned potential. The structure shown was missed by this coverage's own search, and made from the lowest with another element in the added one's place. The surface's own atoms could move, but none was added or lost. A structure didn't count if a molecule had come off (but for a hydride that hydrogen bonds hold), if two like added atoms had bonded, if one lay among the held atoms, or if it stood over 6 Å above the starting top. DFT calculated 22 of them and relaxed 15, with PET-MAD-S choosing the optimiser's steps. The lowest in this cell needn't be the real surface's form, nor one that it can reach.", "known_errors": "This surface's values haven't been checked against measurements. On elemental metals, r²SCAN+rVV10 overbound 14 measured adatoms by a mean 12% of their bonds (0.41 eV), and RPBE erred by 5%. Against nine measured enthalpies of reactions among main-group gases, the bare electronic energies were off by a mean 2% (0.16 eV) in r²SCAN+rVV10, 8% in RPBE, 5% in rev-vdW-DF2 and 2% in HSE06. Against four of tungsten's fluorides, which also lack spin–orbit coupling, r²SCAN+rVV10 overbound by a mean 7% (0.9 eV). Removal energies haven't been checked against measurements, and aren't etch rates. They can jump by several eV between coverages, with how well the hole heals. Of about 1,600 whose remaining atoms another calculation also reached, a fifth were over 10% lower with the rest in its lowest known form. RPBE's removal energies can be far below the others'. In one test each on Si, TiN and HfO₂, relaxing the slabs in RPBE at its own volume raised them by 1, 5 and 19% (up to 0.65 eV), which closed under a fifth of that difference. A second search, twice as hard and from another seed, ended over 0.05 eV a cell above or below the first in 3 of 78 plain overlayers, and in 33 of 76 rebuilt layers. Those 33 differed by a median 3% of the mean reaction energy (0.04 eV), and four by over 10%. On the same structures and one k-point, VASP differed from our DFT code by a mean 0.7% in both 173 reaction energies (0.01 eV) and 100 removal energies (0.03 eV). Lower structures can still have been missed. A rebuilt layer's shift of levels depends on the structure that its search ended in, which all the methods share. In 76 such layers a second search moved it by a mean 22% (0.24 eV) in r²SCAN+rVV10, and by up to 2 eV, with a change of sign. It moved 78 plain overlayers' shifts by a mean 4%, and seven of those by 0.05 to 0.5 eV.", "lowest_structure_in_r²SCAN+rVV10": "Back bonds broken in the cell: 4. Added atoms that lie beneath a neighbour, other than H on N, O or a halogen: 0. Still whole: 0 of the 9 HBr. New bonds among the surface's own atoms: 7 Y–O.", "reaction_energies_eV (negative is downhill)": [{"reaction": "HBr(g) → HBr(surface, split or whole)", "mean_from_the_starting_surface": {"r²SCAN+rVV10": -2.71, "RPBE": -1.74, "rev-vdW-DF2": -2.38, "HSE06": -2.35}, "methods_on_its_sign": "they agree", "mean_from_6_to_9_in_the_cell": {"r²SCAN+rVV10": -2.17, "RPBE": -1.16, "rev-vdW-DF2": -1.86, "HSE06": -1.8}}], "taking_off_an_atom": {"about": "The energy to take one atom of the surface into the gas, alone or with ligands from within 5 Å. PET-MAD-S ranked up to 12 unlike atoms that have enough within that reach, mostly with only their own and the nearest others, and DFT relaxed what the easiest of those left behind. That had no further search, so each value is an upper bound on its reaction's energy in this cell. A lone atom was taken from a modified site. Bonds and moves are net changes, since a like atom can drop into the hole. Only these products were tried.", "from_this_surface": [{"leaves_as": "YBr₃(g)", "its_unpaired_electrons_in_r²SCAN+rVV10": 0, "energy_eV": {"r²SCAN+rVV10": 6.82, "RPBE": 3.69, "rev-vdW-DF2": 6.17, "HSE06": 5.34}, "methods_on_the_sign": "they agree", "bonds_cut": {"Y–O": 4, "Y–Br": 5}, "its_ligands": "It had 2 of its 3 ligands, and took 1 from other atoms.", "atoms_tried": 12, "largest_move_of_the_rest_Å": 1.1}, {"leaves_as": "H₂O(g)", "its_unpaired_electrons_in_r²SCAN+rVV10": 0, "energy_eV": {"r²SCAN+rVV10": 1.54, "RPBE": 1.02, "rev-vdW-DF2": 1.41, "HSE06": 1.35}, "methods_on_the_sign": "they agree", "bonds_cut": {"Y–O": 3, "O–H": 1}, "net_bonds_gained_by_the_rest": {"Y–Br": 2}, "its_ligands": "It had 1 of its 2 ligands, and took 1 from other atoms.", "atoms_tried": 12, "largest_move_of_the_rest_Å": 2.3}]}, "the_modified_layer": {"about": "All in r²SCAN+rVV10, as means over each group. For the surface's own atoms, two numbers are the values before and after the modification. Bonds are judged by distance. A back bond joins two of the starting surface's atoms, other than H and terminal groups, and counts as broken once it's 25% longer or another atom has gone into it. ICOHP (more negative for a stronger covalent bond, and not a bond energy) and the bond order ICOBI come from our DFT code's own, still provisional projection, and compare only between bonds of the same elements. Bader's charges are left out where their basins are in doubt. Löwdin's depend on the projection, and show only trends. An H on an anion can lie near enough to Y to count as bonded to it, here and in the removals, which is only a contact.", "added_atoms": [{"atoms": "8 Br, bonded to 3 Y", "height_over_those_Å": 2.04, "Bader_charge_e": -0.75, "Löwdin_charge_e": -0.34, "Br–Y": {"length_Å": 3.022, "range_Å": [2.87, 3.22], "ICOHP_eV": -2.05, "ICOBI": 0.33}}, {"atoms": "1 Br, bonded to 1 Y", "height_over_those_Å": 3.09, "Bader_charge_e": -0.74, "Löwdin_charge_e": -0.53, "Br–Y": {"length_Å": 3.092, "ICOHP_eV": -1.74, "ICOBI": 0.35}}, {"atoms": "9 H, bonded to 1 O", "height_over_those_Å": 0.96, "Bader_charge_e": 0.59, "Löwdin_charge_e": 0.39, "H–O": {"length_Å": 0.969, "ICOHP_eV": -9.14, "ICOBI": 0.77}}], "lowest_and_highest_added_atom_over_the_starting_top_Å": [0.07, 2.27], "mean_distance_to_the_nearest_like_added_atom_Å": {"H": 3.58, "Br": 3.82}, "the_surface's_atoms": [{"atoms": "9 O, bonded to 1 H of the added atoms", "rise_Å": 0.24, "Bader_charge_e": [-1.45, -1.37], "change_of_Löwdin_charge_e": 0.02, "back_bonds_an_atom": {"before": 3.0, "kept": 2.9, "broken": 0.1, "new": {"Y": 0.1}}, "kept_back_bonds": {"to": "Y", "length_Å": [2.2, 2.37], "ICOHP_eV": [-4.45, -2.85], "ICOBI": [0.614, 0.345]}}, {"atoms": "4 Y, bonded to 1 Br of the added atoms", "rise_Å": -0.03, "Bader_charge_e": [2.19, 2.23], "change_of_Löwdin_charge_e": 0.0, "back_bonds_an_atom": {"before": 5.5, "kept": 5.5}, "kept_back_bonds": {"to": "O", "length_Å": [2.268, 2.308], "ICOHP_eV": [-3.76, -3.38], "ICOBI": [0.507, 0.44]}}, {"atoms": "9 Y, bonded to 2 Br of the added atoms", "rise_Å": 0.03, "Bader_charge_e": [2.19, 2.19], "change_of_Löwdin_charge_e": -0.08, "back_bonds_an_atom": {"before": 5.0, "kept": 4.7, "broken": 0.3, "new": {"O": 0.2}}, "kept_back_bonds": {"to": "O", "length_Å": [2.236, 2.277], "ICOHP_eV": [-4.0, -3.53], "ICOBI": [0.553, 0.469]}}, {"atoms": "1 Y, bonded to 3 Br of the added atoms", "rise_Å": -0.11, "Bader_charge_e": [2.19, 2.16], "change_of_Löwdin_charge_e": -0.13, "back_bonds_an_atom": {"before": 5.0, "kept": 4.0, "broken": 1.0}, "kept_back_bonds": {"to": "O", "length_Å": [2.253, 2.224], "ICOHP_eV": [-3.95, -3.96], "ICOBI": [0.552, 0.54]}}], "broken_back_bonds_in_the_cell": 4}, "levels_eV": {"about": "The edges are the highest filled and lowest empty levels on the mesh, from the vacuum over the top face. The whole slab's are often states of its untreated back, so the upper half's take only levels with a third or more of their weight above about the starting slab's middle, and can jump by 1 eV or more as a level crosses that share. They are a thin slab's, which may be surface states, and aren't the bulk's ionisation energy or electron affinity.", "edges": {"r²SCAN+rVV10": {"before": {"whole_slab": [-5.7, -2.19], "upper_half": [-5.7, -2.19]}, "after": {"whole_slab": [-6.68, -3.21], "upper_half": [-7.11, -2.57]}}, "HSE06": {"before": {"whole_slab": [-6.37, -1.99], "upper_half": [-6.37, -1.99]}, "after": {"whole_slab": [-7.36, -3.03], "upper_half": [-7.63, -2.24]}}}, "rise_of_the_vacuum_level_over_the_held_atoms'_potential": {"r²SCAN+rVV10": 1.03, "RPBE": 1.05, "rev-vdW-DF2": 0.9, "HSE06": 1.04}}, "other_structures": {"others_that_r²SCAN+rVV10_relaxed_to_within_0.01_to_0.2_eV_a_cell": 2, "some_with_other_sites_or_bonds (which needn't be the next lowest)": [{"r²SCAN+rVV10_energy_above_this_one_eV_a_cell": 0.14, "added_atoms": "9 H bonded to 1 O; 8 Br bonded to 3 Y; 1 Br bonded to 1 Y. Broken bonds of the surface's own: 6. New ones: 9."}, {"r²SCAN+rVV10_energy_above_this_one_eV_a_cell": 3.28, "added_atoms": "9 H bonded to 1 O; 5 Br bonded to 3 Y; 3 Br bonded to 1 Y; 1 Br bonded to 2 Y. Broken bonds of the surface's own: 0."}]}, "structure": {"about": "Relaxed in r²SCAN+rVV10, in Cartesian Å, and without its 62 deepest atoms.", "cell": [[14.966, 0.0, 0.0], [-7.483, 12.961, 0.0], [0.0, 0.0, 28.0]], "added": ["Br -7.45 12.92 12.30", "H 3.66 1.92 11.17", "H 7.33 8.83 11.16", "Br 5.45 5.55 11.13", "Br 7.37 1.97 11.13", "Br 9.49 5.52 11.11", "Br -3.76 8.84 11.09", "Br 1.71 5.29 11.08", "Br 1.99 11.75 11.07", "Br 11.53 2.15 11.06", "H 5.88 11.84 11.05", "H -0.21 1.97 11.04", "H -5.72 12.14 11.04", "H -2.01 11.79 11.01", "H 3.73 8.80 11.01", "H -1.77 5.26 11.00", "Br -0.01 8.63 10.95", "H 7.43 4.35 10.10"], "others": ["O 3.57 1.99 10.21", "O 7.42 8.87 10.21", "O 5.65 11.75 10.10", "O -0.08 2.17 10.09", "O -5.53 11.97 10.09", "O -2.00 11.88 10.05", "O 3.80 8.74 10.05", "O -1.80 5.31 10.04", "Y 3.86 12.91 9.22", "Y 7.48 12.96 9.21", "Y 1.81 3.12 9.21", "Y -5.68 9.84 9.21", "O 7.45 4.33 9.13", "Y 9.44 3.13 9.11", "Y 5.39 3.17 9.10", "Y 7.52 6.70 9.10", "Y -0.11 12.92 9.00", "Y -3.67 6.40 9.00", "Y 3.76 6.58 8.99", "Y -0.10 6.43 8.93", "Y 1.96 9.65 8.93", "Y -1.88 9.83 8.93", "Y 5.60 9.75 8.84", "Y -3.77 12.93 8.83", "Y -1.78 3.26 8.82", "O 11.18 4.19 8.53", "O 1.80 7.44 8.50", "O -1.95 7.67 8.50", "O 0.13 10.80 8.50", "O 5.69 7.56 8.46", "O 5.56 1.14 8.46", "O 9.48 0.95 8.45", "O 3.55 4.30 8.40", "O 9.43 7.74 8.40", "O 3.70 11.01 8.26", "O -3.91 10.66 8.25", "O 0.21 4.25 8.25", "O 13.08 0.98 8.14", "O 7.57 10.89 8.10", "O 1.74 1.11 8.09", "O 9.15 3.31 6.98", "O 7.52 6.29 6.97", "O 5.75 3.37 6.97", "O 11.32 6.26 6.77", "O 7.27 0.01 6.76", "O 3.86 6.67 6.74", "O -0.22 6.52 6.66", "O 1.94 9.51 6.65", "O -1.73 9.88 6.65", "O 5.45 9.54 6.61", "O -1.94 3.48 6.61", "O -3.51 12.90 6.60", "Y -2.10 7.72 6.18", "Y 0.26 10.90 6.18", "Y 1.83 7.28 6.18", "Y 9.09 1.18 6.16", "Y 9.39 7.28 6.14", "Y 3.95 4.49 6.14"]}, "run_times": ["r²SCAN+rVV10 relaxation of the starting surface in our DFT code, with other functionals' single points (120 atoms): 1,367 s on 16 vCPUs (Intel Xeon).", "r²SCAN+rVV10 relaxations of a gas in our DFT code, with other functionals' single points, 3 runs (2 to 4 atoms): 116 to 800 s each on 8 vCPUs (AMD EPYC).", "relaxations with the treatment undone, on the learned potential PET-MAD-S (1.6): 77 s on 16 vCPUs (AMD EPYC 9755).", "HSE06 single points in our DFT code, from r²SCAN+rVV10's states (120 atoms): 60 s on one H200.", "basin hopping on the learned potentials PET-MAD-XS and PET-MAD-S (1.6), 5 runs (138 atoms): 4,137 to 4,987 s each on 16 vCPUs (AMD EPYC, Intel Xeon).", "random changes to structures, with no calculation: 8 s on 4 vCPUs (AMD EPYC).", "relaxations with a learned potential, and not DFT, 5 runs (138 atoms): 1 to 28 s each on one shared H100.", "r²SCAN+rVV10 relaxations of a coverage's candidates in our DFT code, with other functionals' single points, 3 runs (138 atoms): 783 to 11,833 s each on 16 vCPUs (AMD EPYC, AMD EPYC 9755, Intel Xeon).", "r²SCAN+rVV10 relaxations of the surfaces that products leave behind, in our DFT code, with other functionals' single points (134 atoms): 1,716 s on 16 vCPUs (AMD EPYC).", "HSE06 single points in our DFT code, from r²SCAN+rVV10's states (138 atoms): 174 s on one H100."]}